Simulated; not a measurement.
{"formula": "Ag2GaAlS4", "space_group": "I-4", "property": "point defect", "of": {"defect": "Al on Ga's site"}, "method": {"name": "r²SCAN supercell at one k-point, searched from several starting structures in PBEsol, corrected for its size, and set against HSE06's band edges", "program": "VASP 6.6.1, with our DFT code for the band edges and the permittivity, and pydefect 0.10.1 for the correction", "known_error": "This sort of defect wasn't checked systematically, but donors' levels deeper than 0.1 eV were 0.4 eV from measured ones on average, and anion vacancies' 0.6 eV; formation energies were 0.5 eV off for Schottky and Frenkel pairs, nearly all in halides, and a like calculation of neutral oxygen vacancies was 0.8 eV off."}, "notes": ["Charges from +2 to −2 were calculated, in a supercell of 48 atoms whose images lie 10.5 Å apart. There, at one mean-value k-point, away from Γ, VASP relaxed 14 defect structures with PBEsol, and then, with r²SCAN, the best at each charge that the defect held. A relaxation stops, often at its first step in the second functional, once it is predicted to gain under 4 meV more in the first or 8 meV in the second, and that gain is counted. One that runs out of steps may have up to 50 meV left. The size correction (after Kumagai and Oba) uses a static permittivity of 8.2 to 8.3 by axis.", "An electron that might trap itself beside it wasn't sought. Only the nearest neighbours are listed, so longer bonds may be left out. HSE06 often makes so wide a gap too narrow, by a few tenths of an eV or, in the widest, by over 2 eV, so levels may lie further from one edge or both than is given, and one just inside the true gap may be missed. The edges' error also passes into the formation energies of charged states, and of those with a shallow or localised carrier.", "The remaining notes are on the crystal's structure and ground state.", "r²SCAN puts Cu's and Ag's filled d levels too high, so such a compound's gap is typically 0.6 to 1.1 eV too narrow, and can close."], "caution": "Some of these results are doubtful; see the notes after them.", "structure": {"cell": {"a": 5.745, "c": 10.36}, "sites": [["Ag", "2a", 0, 0, 0], ["Ag", "2c", 0, 0.5, 0.25], ["Ga", "2b", 0, 0, 0.5], ["Al", "2d", 0, 0.5, 0.75], ["S", "8g", 0.2078, 0.2514, 0.6262]], "relaxed_in": "r²SCAN", "starting_structure": "a calculated one from the Open Quantum Materials Database"}, "values": {"host_band_gap_eV": 2.71, "stable_charges": [0], "transition_levels": [], "formation_energy_with_fermi_level_at_valence_band_top_eV": {"0": -0.03}, "formation_energy_with_fermi_level_in_mid_gap_eV": -0.03, "growth_for_these_energies": {"favours_the_defect": "most", "chemical_potentials_from_elements_at_0_K_eV": {"Al": -1.64, "Ga": -0.52}, "in_equilibrium_with": ["solid AgAlS₂ from the Materials Project"]}}, "ground_state": {"method": "r²SCAN", "program": "our DFT code", "energy_above_hull_meV_per_atom": 1, "magnetic_order": "none"}, "notes_on_the_results": {"notes": ["Aligned by the mean electrostatic potential, HSE06's valence-band top lies 0.52 eV below r²SCAN's, and its conduction-band bottom 0.17 eV above r²SCAN's, whose gap is 2.02 eV with the supercell's settings. Unless it is said below, a deep level stays put while those edges move, so its depth changes by that edge's shift.", "The defect is neutral at every Fermi level, with no level in the gap.", "At a charge of 0, it has 4 S at 2.25 Å, where Ga had 4 S at 2.28 Å.", "These energies put the crystal 1 meV per atom above its competing phases of other formulas, which is within the functional's error, so it is taken as level with them, which narrows the chemical potentials' range or fixes them.", "With the Fermi level at the valence-band top, the formation energy is 1.59 eV at a charge of +2. By these runs that charge is never stable, and in a larger cell the defect may not keep it.", "When neutral it costs about nothing, so it mixes freely with the host."]}, "run_times": {"this_property": ["Our DFT code, r²SCAN single point (8 atoms, 4×4×4 k-mesh): 5 s on 4 vCPUs (Intel Xeon 6975P-C).", "Our DFT code, HSE06 single point with band energies (8 atoms, 4×4×4 k-mesh, bands at 2 k-points): 46 s on 16 vCPUs (AMD EPYC).", "Our DFT code, r²SCAN single point with band energies (8 atoms, 5×5×5 k-mesh, bands at 4 k-points): 10 s on 4 vCPUs (AMD EPYC).", "Our DFT code, r²SCAN DFPT Γ-point phonons, permittivity and Born charges with their ground state (8 atoms, 5×5×5 k-mesh, further k-points of its own for the field's response): 37 s on 16 vCPUs (AMD EPYC).", "pydefect, finite-size charge corrections, 14 runs: 1 to 3 s each on 4 vCPUs, summing to 27 s.", "Its runs, timed or not, include those on the perfect crystal, and any on an element, but not those behind its hull of competing phases."]}}